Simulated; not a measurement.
{"formula": "Sc(O2)(PO4)", "space_group": "P2_1/c", "property": "magnetic ground state among collinear orders", "method": {"name": "r²SCAN", "program": "dft", "known_error": "On insulators without a U in our tests, it told rightly whether a magnet has a net moment or is an antiferromagnet in 124 of 135, missed measured ordered moments by 0.4 μB on average, and gave an order to 9 of 22 that really have none. Its competing phases and elements may have used any of our builds. Put on one zero, their energies agreed within 0.13 meV per atom in nine of ten, but about one magnetic run in fifty ended in another state."}, "notes": ["The moments are spins alone, and a site's is that within a sphere whose radius is about 0.4 of its atom's shortest bond.", "A label such as O4 counts that element's sites, in the structure's order.", "Where the moments lie on non-metals, the gap in r²SCAN can be far narrower than a hybrid functional's."], "caution": "Some of these results are doubtful; see the notes after them.", "values": {"magnetic_order": "antiferromagnetic", "kind_of_order_is_decided_in_this_method": true, "net_moment_μB_per_formula_unit": 0.0, "site_moments_μB": {"O4": [0.53, -0.53], "O5": [0.55, -0.55]}, "list_of_orders": [{"order": "the ground state's order (spins opposed in all of the O4–O5 pairs at 2.51 Å, all of the O5–O5 pairs at 3.10 Å and all of the O4–O5 pairs at 5.73 Å)", "energy_meV_per_magnetic_atom": -224}, {"order": "spins opposed in all of the O4–O5 pairs at 2.51 Å, none of the O5–O5 pairs at 3.10 Å and all of the O4–O5 pairs at 5.73 Å", "energy_meV_per_magnetic_atom": -224}, {"order": "spins opposed in all of the O4–O5 pairs at 2.51 Å, all of the O5–O5 pairs at 3.10 Å and none of the O4–O5 pairs at 5.73 Å", "energy_meV_per_magnetic_atom": -224}, {"order": "parallel spins (0.3 μB on O)", "energy_meV_per_magnetic_atom": 0}]}, "structure": {"cell": {"a": 5.71, "b": 9.619, "c": 11.258, "beta": 118.69}, "sites": [["Sc", "4e", 0.1961, 0.1819, 0.1765], ["P", "4e", 0.1604, 0.6773, 0.6739], ["O", "4e", 0.0111, 0.7043, 0.5209], ["O", "4e", 0.0049, 0.2348, 0.7631], ["O", "4e", 0.2008, 0.5205, 0.7005], ["O", "4e", 0.2118, 0.0298, 0.6247], ["O", "4e", 0.2742, 0.498, 0.0394], ["O", "4e", 0.4317, 0.7509, 0.7374]], "relaxed_in": "r²SCAN", "starting_structure": "a calculated one from the Alexandria database"}, "ground_state": {"method": "r²SCAN", "program": "dft", "energy_above_hull_meV_per_atom": 119}, "notes_on_the_results": {"notes": ["By their coarse meshes of k-points, the list's energies can be several meV off.", "Spins are parallel out to 1.20 Å, and opposed in all of the O4–O5 pairs at 2.51 Å and in all of the O4–O4 pairs at 2.75 Å. The spins form alternating (100) layers, 2.6 Å apart.", "This is the lowest state found from 19 collinear starts. The list's distances and energies, per magnetic atom, are from rougher runs with fewer k-points, on one structure close to the final one. With the two compared states relaxed and with the full k-points, this state lies 22 meV per magnetic atom below parallel spins. The list leaves out further states, from −224 up. The atoms that count as magnetic here are 1/3 of the O."]}}